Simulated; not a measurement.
{"formula": "Hf3SiO8", "space_group": "P-43m", "property": "elastic stiffness", "method": {"name": "r²SCAN, from the stresses under strains of about 1% with the atoms relaxed, at 0 K", "program": "dft", "known_error": "In our tests of r²SCAN on semiconductors and insulators without moments, the bulk modulus was typically 6% from the measured one (167 crystals), and the shear modulus 4%, mostly too high (57)."}, "notes": ["The constants are the independent ones, in Voigt's notation.", "The first three moduli are a polycrystal's, as Hill's means of Reuss's and Voigt's bounds, and they give the sound speeds and the Debye temperature. The hydrostatic bulk modulus is a single crystal's, in the limit of zero pressure. The minimum conductivity is Cahill's estimate of what vibrations alone would carry in the same solid fully disordered, at high temperature, and isn't the crystal's.", "An elastically stable crystal can still have unstable vibrations.", "The values leave out spin–orbit coupling.", "The remaining notes are on the crystal's structure and ground state.", "The gap in r²SCAN is typically 20 to 30% too narrow, by our tests."], "values": {"bulk_modulus_GPa": 253, "shear_modulus_GPa": 99.0, "young_modulus_GPa": 263, "poisson_ratio": 0.33, "elastically_stable": true, "elastic_constants_GPa": {"C11": 412, "C12": 174, "C44": 87.6}, "density_g_per_cm3": 9.2, "hydrostatic_bulk_modulus_GPa": 253, "bulk_modulus_bounds_GPa": [253, 253], "shear_modulus_bounds_GPa": [97.9, 100], "universal_anisotropy_index": 0.12, "bulk_over_shear_modulus": 2.55, "young_moduli_along_x_y_z_GPa": [309, 309, 309], "linear_compressibilities_along_x_y_z_per_TPa": [1.32, 1.32, 1.32], "longitudinal_sound_speed_km_per_s": 6.47, "transverse_sound_speed_km_per_s": 3.28, "mean_sound_speed_km_per_s": 3.68, "debye_temperature_K": 502, "minimum_lattice_thermal_conductivity_W_per_m_K": 1.5}, "structure": {"cell": {"a": 4.998}, "sites": [["Hf", "3c", 0, 0.5, 0.5], ["Si", "1a", 0, 0, 0], ["O", "4e", 0.193, 0.193, 0.193], ["O", "4e", 0.6957, 0.6957, 0.6957]], "relaxed_in": "r²SCAN", "starting_structure": "a calculated one from the Alexandria database"}, "ground_state": {"method": "r²SCAN", "program": "dft", "energy_above_hull_meV_per_atom": 69, "magnetic_order": "none"}, "run_times": {"this_property": ["r²SCAN relaxation in a fixed cell for the elastic constants, 3 runs (12 atoms, 128 k-points): from 8 s (3 steps) to 36 s (5 steps) on 4 vCPUs, summing to 72 s."]}}